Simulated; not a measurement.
{"formula": "Ag2TeO4", "space_group": "C2/m", "property": "optical response and colour of a metal", "method": {"name": "r²SCAN", "program": "dft", "known_error": "In our tests on 21 metals, its reflectance near 633 nm missed the measured one by 4 percentage points in the median, but by 19 to 28 in copper, TiN and AuAl₂, and in an earlier test by 38 in VN."}, "notes": ["The spectrum is that of independent particles, without local fields or spin–orbit coupling. The free electrons' damping isn't calculated, but taken as 0.1 eV. The transitions between bands are smeared by 0.1 eV, and their lifetimes, which would smooth peaks and dips, are left out.", "A reflectance is a flat surface's at normal incidence, and the colour is that of its mirror reflection in daylight. They and ε are means over polarisations. The film is free-standing and has that mean ε, and the sunlight is AM1.5G. The sphere is far smaller than the wavelength, and a value for a range is a mean over photon energy.", "r²SCAN puts the filled d bands of Ag too high, so any transitions from them begin too low, in a true metal by some tenths of an eV.", "The remaining notes are on the crystal's structure and ground state.", "r²SCAN puts Cu's and Ag's filled d levels too high, so such a compound's gap is typically 0.8 to 1.5 eV too narrow, and can close."], "caution": "Some of these results are doubtful; see the notes after them.", "values": {"unscreened_plasma_energy_of_free_electrons_eV": null, "polarisation_of_plasmon_and_onset": "none, as they are those of the mean ε", "lowest_plasmon_eV": null, "interband_onset_eV": 0.87, "reflectance_percent": {"450 nm": 19, "550 nm": 18, "633 nm": 20, "650 nm": 19}, "permittivity_at_633_nm": {"ε1": 5.9, "ε2": 2.1}, "interband_ε2": {"0.5 eV": 0.0, "0.75 eV": 0.51, "1 eV": 1.3, "1.25 eV": 1.9, "1.5 eV": 1.9, "2 eV": 2.1, "3 eV": 2.5, "5 eV": 3.0}, "colour_CIELAB": {"L*": 50, "a*": 2, "b*": 0, "C*": 2}, "sunlight_absorbed_by_an_opaque_piece_percent": 81, "daylight_through_a_10_nm_film_percent": 77, "width_of_hyperbolic_range_eV": 0.0, "absorption_of_a_small_sphere_in_water_um2_per_um3": {"400 to 700 nm": 5.6, "700 to 1350 nm": 2.4}, "mean_interband_ε2_from_800_to_2500_nm": 1.2}, "structure": {"cell": {"a": 12.601, "b": 3.087, "c": 5.212, "beta": 111.35}, "sites": [["Ag", "4i", 0.301, 0, 0.334], ["Te", "2a", 0, 0, 0], ["O", "4i", 0.1417, 0, 0.9636], ["O", "4i", 0.4508, 0, 0.7323]], "relaxed_in": "r²SCAN", "starting_structure": "a calculated one from the Alexandria database"}, "ground_state": {"method": "r²SCAN", "program": "dft", "energy_above_hull_meV_per_atom": 44, "magnetic_order": "none"}, "notes_on_the_results": {"notes": ["In this method it is a semimetal, whose few free carriers depend on how the Fermi level is smeared. Their plasma energy comes out about 0.6 eV (0.7 at 52° from a, 0.5 along b and 0.5 at 31° from c), which is too rough to count as a value, and the plasmon gets none either.", "Up to 8 eV, the mean ε₂ of the transitions between bands has local peaks of 2.1 at 2.1 eV, 4.1 at 4.4 eV, 3.6 at 5.6 eV and 4.6 at 7.8 eV. It first reaches 1 at 0.87 eV.", "At 633 nm, depending on the polarisation, the reflectance runs from 19 to 21%, a contrast of 2 points.", "The absorption of a small sphere of it in water has no strong, clear peak between 0.5 and 5 eV, but rises to 25 μm² per μm³ by 5 eV. The sphere's plasmon needs ε₁ near −3.5 and a small ε₂.", "The remaining notes are on the crystal's structure and ground state.", "The crystal lies 44 meV per atom above another structure of this formula, one from the Materials Project in space group C2/c."]}, "run_times": {"this_property": ["r²SCAN single point with independent-particle optics (7 atoms, 768 k-points, 384-point k-mesh for the optics, 71 bands, k·p interpolation between the k-points): 88 s on 4 vCPUs (AMD EPYC)."]}}